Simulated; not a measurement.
{"series": "Capture at the levels of O_i in hexagonal La₂O₃", "what_changes": "the charge", "about": "These values are gathered from the members' own records, and the series may have further members that aren't given here. A pair of members is compared in the methods that have both. The methods disagree on it if two put it in opposite orders, each by more than any stated margin, and it's otherwise too close to tell if one is within that margin. Signs are counted likewise. A percentage is null where the mean size is within the margin. Agreement between methods doesn't show that they're right.", "quantities": [{"quantity": "the level above the valence band, in eV", "methods_and_checks": ["DFT, in supercells of 120 to 224 sites, with the screened hybrid HSE06, r²SCAN with 1/ε∞ of exact exchange (DD-r²SCAN), the middle-range hybrid HISS and plain r²SCAN. Each has its own band edges and its own curves, along the line between the two charges' minima. A small v is a vacancy. HSE06's levels passed their lab check, missing 55 measured ones, mostly in Si, Ge and GaN, by 0.13 eV on average (10% of the gap), while HISS's and r²SCAN's failed it. HSE06's differences within a host missed by 0.14 eV, nearly their own mean size, its only three in oxides were about 0.4 eV too shallow, and no gate oxide or silicon nitride was checked."], "members": [{"member": "(+1/0)", "note": "+1 is never the stable charge. Its own record has further notes. It's outside the gap in r²SCAN.", "HSE06": 0.52, "DD-r²SCAN": 0.93, "HISS": 0.93, "r²SCAN": -0.03}, {"member": "(-1/-2)", "note": "-1 is never the stable charge. Its own record has further notes.", "HSE06": 1.58, "DD-r²SCAN": 2.17, "HISS": 2.16, "r²SCAN": 1.01}], "agreement": {"margin": 0.03, "all methods": {"on_each_member's_sign": {"disagree": 0}, "on_each_pair's_order": {"disagree": 0}}, "DD-r²SCAN against HSE06": {"on_each_member's_sign": {"disagree": 0}, "on_each_pair's_order": {"disagree": 0}, "mean_difference": 0.5, "mean_absolute_difference_as_percent_of_the_mean_size": 47.6, "mean_absolute_difference_in_changes_between_members_as_percent_of_their_mean_size": 17.0}, "HISS against HSE06": {"on_each_member's_sign": {"disagree": 0}, "on_each_pair's_order": {"disagree": 0}, "mean_difference": 0.495, "mean_absolute_difference_as_percent_of_the_mean_size": 47.1, "mean_absolute_difference_in_changes_between_members_as_percent_of_their_mean_size": 16.0}, "r²SCAN against HSE06": {"on_each_member's_sign": {"disagree": 0}, "on_each_pair's_order": {"disagree": 0}, "mean_difference": -0.56, "mean_absolute_difference_as_percent_of_the_mean_size": 53.3, "mean_absolute_difference_in_changes_between_members_as_percent_of_their_mean_size": 1.9}}}, {"quantity": "the mean of the two charges' relaxation energies, in eV", "methods_and_checks": ["DFT, in supercells of 120 to 224 sites, with the screened hybrid HSE06, r²SCAN with 1/ε∞ of exact exchange (DD-r²SCAN), the middle-range hybrid HISS and plain r²SCAN. Each has its own band edges and its own curves, along the line between the two charges' minima. A small v is a vacancy. These missed their lab check: 20 in HSE06, mostly in GaN, were too large by 0.17 eV on average (53% of their mean), as an offset and not a factor, though changes within a host were good to 28%."], "members": [{"member": "(+1/0)", "note": "+1 is never the stable charge. Its own record has further notes. HSE06's, DD-r²SCAN's and r²SCAN's rest on an extended curve.", "HSE06": 1.14, "DD-r²SCAN": 1.24, "HISS": 1.33}, {"member": "(-1/-2)", "note": "-1 is never the stable charge. Its own record has further notes. r²SCAN's rests on an extended curve.", "HSE06": 1.27, "DD-r²SCAN": 1.33, "HISS": 1.39, "r²SCAN": 1.06}]}, {"quantity": "the classical barrier to capturing an electron, in eV, where the level is in the gap and the curves give one under 2.5", "methods_and_checks": ["DFT, in supercells of 120 to 224 sites, with the screened hybrid HSE06, r²SCAN with 1/ε∞ of exact exchange (DD-r²SCAN), the middle-range hybrid HISS and plain r²SCAN. Each has its own band edges and its own curves, along the line between the two charges' minima. A small v is a vacancy. These missed their lab check: half of 16 in HSE06 were 0.12 to 2.3 eV where the measured activation energy is under 0.09, so a high one doesn't show that the real capture is slow."], "members": [{"member": "(+1/0)", "note": "+1 is never the stable charge. Its own record has further notes. HSE06's is over 2.5. HISS's rests on an extended curve."}, {"member": "(-1/-2)", "note": "-1 is never the stable charge. Its own record has further notes."}]}, {"quantity": "the classical barrier to capturing a hole, in eV, where the level is in the gap and the curves give one under 2.5", "methods_and_checks": ["DFT, in supercells of 120 to 224 sites, with the screened hybrid HSE06, r²SCAN with 1/ε∞ of exact exchange (DD-r²SCAN), the middle-range hybrid HISS and plain r²SCAN. Each has its own band edges and its own curves, along the line between the two charges' minima. A small v is a vacancy. These missed their lab check: half of 16 in HSE06 were 0.12 to 2.3 eV where the measured activation energy is under 0.09, so a high one doesn't show that the real capture is slow."], "members": [{"member": "(+1/0)", "note": "+1 is never the stable charge. Its own record has further notes. HSE06's, DD-r²SCAN's and HISS's rest on an extended curve.", "HSE06": 0.07, "DD-r²SCAN": 0.01, "HISS": 0.03}, {"member": "(-1/-2)", "note": "-1 is never the stable charge. Its own record has further notes. HSE06's, DD-r²SCAN's, HISS's and r²SCAN's rest on an extended curve.", "HSE06": 0.03, "r²SCAN": 0.0}]}]}